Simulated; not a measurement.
{"formula": "Fr3Ni2F7", "space_group": "I4/mmm", "property": "relaxed structure and formation energy", "method": {"name": "r²SCAN+U (U = 2.4 eV on Ni)", "program": "dft", "known_error": "On oxides and halides with a U in our tests, it missed measured formation enthalpies by 0.03 eV per atom and volumes by 1% on average."}, "notes": ["DFT took every step of the relaxation. No distortion of lower symmetry was looked for, except any that an order of spins or orbitals brings, so the crystal may be unstable against one.", "The values with spin–orbit coupling rest on a further run, with no atom moved and the spins started along c. All the others leave it out.", "The hull is built from a list of measured and predicted phases of these elements, in the same method. Most of those were relaxed by a learned potential and then loosely by DFT, which in a few left the potential's cell as it was.", "The energies of the metals with a U, and of O₂, F₂ and Cl₂, each have a shift that is fitted to measured formation enthalpies.", "In our tests on fluorides of Cr and Co, the method favoured the metal's higher valence by about 0.2 eV per metal atom, which bears on the energy above the hull.", "A label such as Fr1 counts that element's sites, in the structure's order.", "The formation energy is relative to bcc Fr (a calculated form, as the solid has never been made), Ni's fitted energy and F₂'s fitted energy.", "Our list of phases has no other structure of this formula, so none was compared.", "Nearly all the compounds of Fr from which the hull is built are copies of like elements' compounds, so a missing competing phase is likelier than usual.", "Francium has no stable isotope, so this crystal is radioactive.", "Its gap is called direct or indirect in the zone of the magnetic cell, which is twice as large as the crystal's primitive cell and folds its bands.", "In our tests on five chlorides and bromides, the gap in r²SCAN with a U was up to 1.5 eV too narrow. We have tested no fluoride, whose gap may be several eV too narrow.", "With spin–orbit coupling a gap in r²SCAN+U is usually too narrow, so it needn't be nearer the real one than the gap without.", "r²SCAN+U can choose the wrong magnetic order, or give one to a crystal that really has none."], "caution": "Some of these results are doubtful; see the notes after them.", "structure": {"cell": {"a": 4.25, "c": 23.717}, "sites": [["Fr", "2a", 0, 0, 0], ["Fr", "4e", 0, 0, 0.1853], ["Ni", "4e", 0, 0, 0.4115], ["F", "2b", 0, 0, 0.5], ["F", "4e", 0, 0, 0.3288], ["F", "8g", 0, 0.5, 0.0916]], "relaxed_in": "r²SCAN+U (U = 2.4 eV on Ni)", "before_relaxation": {"source": "a guess, made by putting other elements into another crystal's structure, with its cell estimated from like compounds, by learned potentials and a fit to DFT's volumes", "space_group": "I4/mmm", "cell": {"a": 4.257, "c": 23.444}, "sites": [["Fr", "2a", 0, 0, 0], ["Fr", "4e", 0, 0, 0.186], ["Ni", "4e", 0, 0, 0.4097], ["F", "2b", 0, 0, 0.5], ["F", "4e", 0, 0, 0.3239], ["F", "8g", 0, 0.5, 0.0926]]}}, "values": {"formation_energy_eV_per_atom": -2.584, "energy_above_hull_meV_per_atom": 51, "band_gap_eV": 4.67, "gap_is_direct": false, "least_direct_gap_eV": 4.82, "density_g_per_cm3": 7.13, "volume_Å3_per_atom": 17.85, "magnetic_order": "antiferromagnetic", "kind_of_order_is_decided_in_this_method": true, "net_moment_μB_per_formula_unit": 0.0, "formation_energy_with_spin_orbit_eV_per_atom": -2.586, "band_gap_with_spin_orbit_eV": 4.39, "dimensions_of_bonding": 3, "is_polar": false, "nearest_neighbours_Å": {"Ni–F": 1.96, "Fr–F": 3.01}, "neighbours": {"Fr1": "12 F (4 at 3.01 and 8 at 3.04 Å) [FrF₁₂ cuboctahedron]", "Fr2": "9 F (4 at 3.02, 4 at 3.07 and 1 at 3.40 Å)", "Ni": "6 F (1 at 1.96, 1 at 2.10 and 4 at 2.13 Å) [NiF₆ octahedron]", "F1": "2 Ni at 2.10 Å (180° apart) and 4 Fr at 3.01 Å", "F2": "1 Ni at 1.96 Å and 5 Fr (4 at 3.02 and 1 at 3.40 Å)", "F3": "2 Ni at 2.13 Å (176° apart) and 4 Fr (2 at 3.04 and 2 at 3.07 Å)"}, "shortest_distances_of_other_pairs_Å": {"Fr–Ni": 3.67}, "lowest_mixture_of_other_formulas": [{"formula": "Fr4Ni3F10", "space_group": "Cmce", "share_of_atoms": 0.567, "formation_energy_eV_per_atom": -2.624, "structure_is_by_analogy": true}, {"formula": "Fr7Ni4F15", "space_group": "P2_1/c", "share_of_atoms": 0.433, "formation_energy_eV_per_atom": -2.65, "structure_is_by_analogy": true}], "energy_above_that_mixture_meV_per_atom": 51}, "notes_on_the_results": {"notes": ["Through its 6 F, Ni shares corners with 5 Ni (Ni–F–Ni 176 to 180°). That count leaves out Fr.", "The relaxed crystal is itself among the listed phases, one built by analogy with a form of K₃Ni₂F₇.", "Occupations of the d shells' natural orbitals, out of 1 for each spin, with U = 2.4 eV on Ni: Ni, majority 1.00 × 5 and minority 1.00 × 3, 0.11, 0.09.", "Its band edges weren't searched for again with spin–orbit coupling, so its gap with that may be too wide."]}, "run_times": {"relaxation_and_ground_state": ["r²SCAN+U single point, 11 runs: from 17 s (12 atoms, 49 k-points, spin-polarised, light settings) to 67 s (12 atoms, 49 k-points, spin-polarised) on 4 vCPUs, summing to 6.8 min.", "r²SCAN+U single point, 3 runs (24 atoms, spin-polarised): from 20 s (36 k-points, light settings) to 50 s (100 k-points) on 16 vCPUs (Intel Xeon), summing to 90 s.", "r²SCAN+U relaxation (12 atoms, 49 k-points, spin-polarised, 6 steps): 3.5 min on 4 vCPUs (Intel Xeon).", "r²SCAN+U single point with band energies, 3 runs (24 atoms, spin-polarised): from 30 s (24 k-points, bands at 11 k-points) to 62 s (100 k-points, bands at 48 k-points) on 16 vCPUs, summing to 2.1 min.", "r²SCAN+U+SOC single point with band energies (24 atoms, 24 k-points, bands at 11 k-points): 3.4 min on 16 vCPUs (AMD EPYC).", "Together these used 2.6 vCPU-hours."]}}